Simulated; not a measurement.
{"formula": "SrY2O4", "space_group": "Pnma", "property": "spin–orbit splittings at the band edges", "method": {"name": "r²SCAN with spin–orbit coupling", "program": "dft", "known_error": "In our tests on 11 semiconductors with no atom heavier than tellurium, r²SCAN's split-off energies were typically 5% under the measured ones (in Carrier and Wei, arXiv:cond-mat/0403409), while its gaps are usually too narrow, and its spin splittings have had only one test against measurement (Sakano et al., arXiv:1205.3005)."}, "notes": ["The bands, and so the gap, were made self-consistent with spin–orbit coupling, with no atom moved.", "The crystal has an inversion, which with time reversal keeps every level twofold, so no band's spins are split.", "The remaining notes are on the crystal's structure and ground state.", "The gap in r²SCAN is typically 20 to 30% too narrow, by our tests."], "values": {"r²SCAN_gap_without_the_coupling_eV": 4.29, "r²SCAN_gap_with_the_coupling_eV": 4.29, "valence_top_at": "Γ", "conduction_bottom_at": "Γ", "valence_spin_splitting_meV": 0, "valence_spin_splitting_coefficient_α_eV_Å": 0, "conduction_spin_splitting_meV": 0, "conduction_spin_splitting_coefficient_α_eV_Å": 0}, "measured": ["Measured: band gap 6.1 eV (vacuum-ultraviolet reflectance)."], "structure": {"cell": {"a": 10.073, "b": 3.409, "c": 11.921}, "sites": [["Sr", "4c", 0.2472, 0.25, 0.1496], ["Y", "4c", 0.0769, 0.25, 0.3879], ["Y", "4c", 0.0771, 0.25, 0.8895], ["O", "4c", 0.075, 0.25, 0.5774], ["O", "4c", 0.2886, 0.25, 0.825], ["O", "4c", 0.3743, 0.25, 0.5199], ["O", "4c", 0.4855, 0.25, 0.2839]], "relaxed_in": "r²SCAN", "starting_structure": "a measured one from the Crystallography Open Database"}, "ground_state": {"method": "r²SCAN", "program": "dft", "energy_above_hull_meV_per_atom": 0, "magnetic_order": "none"}, "notes_on_the_results": {"notes": ["Without the coupling, neither edge is a threefold level that lies clear of the other bands, so no split-off energy is given."]}, "run_times": {"this_property": ["r²SCAN+SOC single point with band energies (28 atoms, 24 k-points, with a search for the band edges): 12 min on 16 vCPUs (AMD EPYC)."]}}